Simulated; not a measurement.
{"film": "CoSi", "face": "CoSi(100)", "precursor": "CoCp2", "co_reactants": ["SiH3N(CH3)2"], "abbreviations": {"CpH": "cyclopentadiene, C5H6", "Cp": "cyclopentadienyl, C5H5"}, "about": "A calculated cycle of thermal atomic layer deposition (ALD), in growth on one face of the film itself, so it says nothing of nucleation on another material. Its values are calculated, and use a measurement only where they say so. The precursor and the process may never have been tried, and volatility wasn't calculated. * marks an adsorbed species, (g) a gas and (s) a solid. Formulas show which atoms are joined, and no multiple bonds.", "caveat": "In rev-vdW-DF2's tests of this slab with Cl, CO and an adatom, a finer k-mesh than the energies' moved an energy of adsorption by up to 0.008 eV (0.5%), a wider cell (where the site was the same) by 0.005 eV (0.3%), and more held layers by 0.01 eV (0.7%), where the percentages are of those energies' mean size. The clean slab has no moment in rev-vdW-DF2, but r²SCAN+rVV10 has a magnetic state that is 20 meV an atom lower, which isn't used.", "series": ["Thermal ALD on CoSi(100) with SiH3N(CH3)2, in which the metal's precursor changes", "Thermal ALD on CoSi(100) from CoCp2, in which the co-reactant changes", "Thermal ALD from CoCp2 and SiH3N(CH3)2, in which the film or its face changes"], "conditions": "CoCp2 at 10 Pa for 2 s, then SiH3N(CH3)2 at 100 Pa for 10 s, each followed by 5 s in vacuum.", "method": {"slab": "The slab was cut from the crystal at rev-vdW-DF2's lattice (a = 4.419 Å), and is 7.5 Å thick, with its lowest 50% of atoms held and Co and Si outermost. In rev-vdW-DF2 it had the lowest surface energy, by only 1 to 3%, of 29 endings of 6 low-index faces that aren't polar, each in its smallest cell, at chemical potentials midway between those of the film's equilibria with its two neighbouring solids.", "dft": "Plane-wave PAW DFT in our DFT code. Each adsorbed fragment and each step was calculated alone on a slab about 11 to 14 Å wide. Learned potentials proposed poses and paths, and rev-vdW-DF2 gave the structures and the adsorbates' harmonic vibrations. r²SCAN+rVV10, optB88-vdW and RPBE are single points on those. optB88-vdW is close kin to rev-vdW-DF2, so their agreement shows little. RPBE has no dispersion, and can leave a molecule unbound on those structures, which acts as a false barrier to its landing, so its kinetics means little for bulky precursors. r²SCAN+rVV10 would make this slab a magnet, so for states with a moment it ran without spin, and rev-vdW-DF2's change with spin was added. ", "network": "The steps were listed by rule: the loss of each ligand, the scissions of small fragments, chosen transfers of H and of ligands, and the ways to volatile products. A step outside that list may be faster. A metal complex or silane that any of our cycles doses is taken only in the pose in which it lands, even where a step makes it on the face. Some have a form that is lower by 0.2 to about 2 eV, so such a step can be far too slow. A larger ligand breaks down only by the one or two routes that a rough search with the learned potential PET-MAD found easiest, and takes H in one order. That choice matters: for one Ru precursor, adding other cycles' carbon fragments cut the growth 7 to 600 times, and the precursor's own deposition thousands of times.", "rates": "Harmonic transition-state theory, on the adsorbates' own modes less a saddle's lowest, with those under 50 cm⁻¹ raised to that, and ideal gases with their full entropy. There's no tunnelling, and equivalent paths count once. Diffusion and a molecule's landing in its adsorbed state are assumed to have no barrier. An atom joins or leaves a solid, with no barrier, as a bare adatom. On a flat face a lone one usually lies well above the solid, so the last ligand may leave more easily at a real step or island. A metal atom can also do so with one of the face's O, as at a kink, and in a further run with one halogen. Either can give etching, which may or may not be real. Where DFT's layers of a compound film's own elements, or of Al or Zn, gather into islands, atoms also pass straight between those and the solids, which can speed etching as well as growth, though a step's values are a lone adatom's. Other atoms first have to leave theirs.", "simulation": "Our own mean-field rate equations, with 15 sites a nm² and nothing fitted to measurements, ran from the clean face for up to 100 cycles. Residues can go on building up for thousands, so even a growth that isn't marked as still changing may later fall, or stop. By-products never return, one with a metal, Si or B but no C or H leaves no faster than its vapour pressure in that functional allows (where it isn't also a reactant, and the calculated solids and 100 Pa of O2 can make it up; RPBE's is often many powers of ten above the others', and can give false etching), and the face keeps its structure. In a cycle, residues stay on top and block the face, and a solid that their chemical potentials favour is only noted. The precursor was also run by itself, on the steps that all its cycles on this face share, and once more with its metal's carbides, nitrides, oxides and phosphides free to grow and one atomic layer of the film within reach. Any carbon of its own can also become graphite, with no barrier, in a third such run, and in no other. In those three its own O, and its N except on a nitride, are crowded as its other fragments are. No other solid has a surface of its own, so the model can miss the growth of an oxide that ends a real window. The cycles ended sooner only where they repeated exactly, or were very slow to integrate. Any others are marked as still changing if their deposit varied by over 5% plus 0.005 atoms a nm² in the last 30, unless they swing. A swing's mean can depend on the time steps. The metal and each calculated compound of the film's two elements can grow, with no barrier to nucleation or to mixing, though a bare metal atom reaches a compound only through its pure solid, and one atomic layer of the earlier film can react in each cycle, or in the whole of a reactant's run by itself. Many windows rest on that depth. Si or B that nothing takes up stays adsorbed, so its dose limits itself by assumption. Bare foreign adatoms that are under 1e-20 a site name no solid, unless the face also holds islands of them, or bare carbon chains.", "crowding": "A fragment's binding weakens as in DFT's layers of it, or of one with the same two or more atoms other than H, and steeply beyond the densest, which a small cell can make too sharp for a large ligand. Any other, and NH3, is raised by the layer's spreading pressure times its van der Waals footprint, and if it's volatile by at most its binding. Any attraction in DFT's layers is left out, unless single atoms gather into islands. A gas with a calculated vapour pressure counts as volatile above 1e-4 Pa, a sharp switch that can itself start or stop the growth. Only this cycle's own layers lend their curves, so another cycle on this face may crowd the same fragment differently. A molecule that may lie on top of the layer takes almost no room, so one that evaporates slowly can pile up past a layer. A metal complex's saddle is raised as its reactants are, and any other by the mean of its two sides. There are no hydrogen bonds between unlike species, so NH3 and H2O are hindered too much. In 5678 of our rev-vdW-DF2 calculations of a fragment or a saddle in a layer of another, made after this rule was chosen, the mean rise was 0.52 eV, and 0.80 eV by this rule, whose mean error was 0.50 eV (77% of the rises' mean size). 40% of those layers were of O, CO, Cl or F, and 75% on pure metals. A full layer can jam, since a step's products need their whole size in it, which can give a false lack of growth. Growth can be very sensitive to those sizes: making one residue 7% smaller cut one cycle's a hundredfold, and giving fragments that differ only in H their own sizes, in place of one, moved some onsets by over 200 K, in several functionals alike. The model also assumes that H crowds only H, that bare metal atoms crowd only each other, that a co-reactant's own O, N, halogen, Si, B, Al or Zn species crowd only each other (but for O beside a halide or oxide precursor), and that all the rest crowd each other. In DFT's layers those groups do crowd each other. The assumption stands in for a real layer's defects and for reactions on top of it, so the groups' amounts can add up to more than a real face holds. One further run has a single group. Where a layer was calculated in two cells, and its lone fragment binds more strongly in the wider one than in the narrower, that gain is left out, as is any smaller repulsion."}, "checks_against_measurements": ["This model missed our pass mark against published processes (70% of each outcome right, and temperatures within 50 K, better than guessing their median and 75% in order). So did an earlier version, whose cases guided its changes. It ran at its own doses, on flat faces, and is fitted to no case, but wasn't built blind to any. Growth counted, self-limited or not, at any temperature that the paper tried, unless one foreign solid stayed favoured. The figures are rev-vdW-DF2's. Its new cases are too few for a pass. Of 6 processes that grew the metal, it grew it in 3, but all of those are just old cases with one more dose. In 6 that grew an oxide or a nitride, it grew no metal, but nothing else either. For 7 precursors, its temperatures of decomposition were a mean 219 K from the published ones (42% of the absolute temperature; +162 K with its sign), or 120 K (23%; +40 K) if their carbon can become graphite, against 85 K for guessing their median. Many of the published ones are only upper bounds, and one is disputed. On the old cases, which are no test of the changes, it grew the metal in 19 of the 24 that did (RPBE in 4, and rev-vdW-DF2 in 2 if every adsorbate crowds every other), and wrongly in 3 of the 11 that didn't. It was off by 78 K (16%; +58 K) in 18 lowest reported temperatures of growth, against 47 K for guessing, and by 267 K (50%; +255 K) in 8 of decomposition, or 126 K (24%; +37 K) with graphite, against 86 K. Temperatures outside 50 to 650 °C count as those ends, and without graphite 9 of the 15 precursors didn't decompose below 650 °C. Most of the processes that grew the metal burn the ligands of Ru, Rh or Ir, and none confirms the model's growth from a chloride, or of a silicide or an aluminide.", "Against the tabulated enthalpies of 26 whole reactions of 12 precursors (halides, carbonyls and RuO₄), for each molecule of precursor, the mean absolute error was 1.57 eV (47% of the mean size) in rev-vdW-DF2, 1.59 (47%) in r²SCAN+rVV10, 1.94 (57%) in optB88-vdW and 1.76 (52%) in RPBE. Every one was too far uphill in every method, so the methods' spread doesn't show this error. VASP repeated three of them in all but RPBE, and was a further 0.05 to 0.36 eV uphill (2% to 13% of the error). In rev-vdW-DF2, 93 differences between them of over 0.3 eV (5.1 on average) were 15% off, and 95% had the right sign. So rev-vdW-DF2 missed our pass mark (0.5 eV and 15%). For 3 that burn two precursors' ligands, the mean absolute error was 5.53 eV (8.9% of the mean size) in rev-vdW-DF2, 4.46 (7.1%) in r²SCAN+rVV10, 5.67 (9.1%) in optB88-vdW and 4.88 (7.8%) in RPBE. So rev-vdW-DF2 missed our pass mark (the same).", "Against 15 barriers of small molecules on Ru, Rh, Ir and NiAl, derived from measurements (three are those of functionals that match molecular beams, one of them RPBE), the mean absolute error was 0.41 eV (46% of the mean size) in rev-vdW-DF2, 0.50 (55%) in r²SCAN+rVV10, 0.35 (39%) in optB88-vdW and 0.16 (18%) in RPBE. On average rev-vdW-DF2 put the 7 from the gas 0.56 eV (77%) too low, the 5 splittings on the surface 0.29 eV (31%) too low and the 3 recombinations 0.28 eV (22%) too high. In rev-vdW-DF2, 29 differences between them of over 0.2 eV (0.87 on average) were 58% off, and 86% had the right sign. So rev-vdW-DF2 missed our pass mark (0.2 eV and 25%, with differences under 50% off and 85% right in sign). RPBE met it. Trends between faces are barely tested. No measured case had a halogen, a precursor or a large ligand, or was on Mo or a silicide.", "Against 9 binding energies of H, O and small molecules on Ru, Rh and Ir, derived from measurements, the mean absolute error was 0.33 eV (29% of the mean size) in rev-vdW-DF2, 0.49 (43%) in r²SCAN+rVV10, 0.33 (29%) in optB88-vdW and 0.29 (25%) in RPBE. In rev-vdW-DF2, all of them were too strong. RPBE's error is mostly that of NH₃ and two alkanes, which it binds too weakly or not at all. In rev-vdW-DF2, 7 differences between them of over 0.2 eV (0.61 on average) were 25% off, and 100% had the right sign. So rev-vdW-DF2 missed our pass mark (0.2 eV and 25%, with differences under 50% off and 85% right in sign). Trends between faces are barely tested. No measured case had a halogen, a precursor or a large ligand, or was on Mo or a compound."], "this_network": {"fragments": 85, "steps": {"with a saddle": 117, "with no saddle on their lowest proposed path": 2, "with an estimated top": 3}, "layers": 17}, "how_steps_are_given": "Each functional's list is the reaction energy and the barrier (electronic, in eV), and log10 of the rate constant per second at 200, 300 and 400 °C. All are for the bare face, and count from reactants that lie apart, so crowding changes them. A rate is the constant times each reactant's coverage, and a landing's is for one site at its dose's pressure. The bonds and the prefactor are rev-vdW-DF2's, and the prefactor goes with the electronic barrier at 300 °C. The lists of fastest steps rank only scissions, chosen transfers and desorption, and not additions or most other reverse steps, which may be faster.", "cycle": {"simulation": "rev-vdW-DF2's at 425 °C", "outcome": "self-limited growth, off the film's composition, with solid C favoured", "its last cycle's balance for each Co atom, to two figures, without traces but with side reactions, which an endless supply of gas can make huge": "CoCp2(g) + 2 SiH3N(CH3)2(g) → CoSi2(s) + 0.58 CH3NCH2(g) + 5.7 C2H2(g) + 1.4 HCN(g) + 6.1 H2(g)", "route": "One closed route along that cycle's net flows, for one unit of CoSi2. Others run beside it, so its net reaction needn't be the balance.", "net": {"reaction": "CoCp2(g) + 2 SiH3N(CH3)2(g) → CoSi2(s) + 2 CH3NCH2(g) + 5 C2H2(g) + 4 H2(g)", "electronic energy, and free energy at 200, 300 and 400 °C with each gas at 1 bar, in eV": {"rev-vdW-DF2": [11.32, 4.99, 3.85, 2.7], "r²SCAN+rVV10": [12.4, 6.06, 4.92, 3.77], "optB88-vdW": [11.28, 4.94, 3.8, 2.65], "RPBE": [10.25, 3.91, 2.77, 1.62]}, "agreement": "The functionals agree on the sign at 300 °C, where they differ by up to 2.15 eV, or 56% of its mean size.", "by_other_methods": {"about": "Enthalpy at 298 K, partly from measurement. The gases and the solid's free atoms are in each method, in Gaussians, with rev-vdW-DF2's vibrations. The atoms condense by their elements' measured enthalpies of sublimation (CRC Handbook, 2000), and a compound forms from its elements in rev-vdW-DF2. It has no spin–orbit coupling, whose lowering of a heavy atom would put deposition further downhill. No rate or simulation uses it. Against the tabulated enthalpies of 12 reductions of gaseous halides and oxides by H₂, the mean absolute error was 0.46 eV (20% of the mean size) in ωB97M-V, 0.55 (23%) in ωB97M(2) and 0.35 (15%) in CCSD(T). So ωB97M-V missed our pass mark (0.5 eV and 15%). On the 26 reactions by which the slabs' methods were checked, the mean absolute error was 0.72 eV (21% of the mean size) in ωB97M-V, 0.85 (25%) in ωB97M(2) and 0.32 (9.4%) in CCSD(T). On the 3 that burn ligands, the mean absolute error was 1.68 eV (2.7% of the mean size) in ωB97M-V, 1.68 (2.7%) in ωB97M(2) and 0.32 (2.1%) in CCSD(T) (on the 1 that gave a value). No scored case had Rh or Ir. The double hybrid ωB97M(2) can break down on Ni and Co complexes: it gives 4.0 eV for Ni(CO)4 → Ni + 4 CO, over twice CCSD(T)'s 1.9. No scored case had Co.", "enthalpy_at_25_°C_eV": {"ωB97M-V": 9.87, "ωB97M(2)": 11.35}}}, "doses": [{"dose": "CoCp2", "sum": "CoCp2(g) + 2 Si* → CoSi2(s) + CHCHCHC* + 3 C2H2(g) + 1/2 H2(g)", "steps": [{"step": "CoCp2(g) → CoCp2*", "rev-vdW-DF2": [-1.41, 0.0, 3.8, 3.7, 3.7], "r²SCAN+rVV10": [-1.33, 0.0, 3.8, 3.7, 3.7], "optB88-vdW": [-1.4, 0.0, 3.8, 3.7, 3.7], "RPBE": [-0.28, 0.0, 0.6, 0.4, 0.2]}, {"step": "CoCp2* → Co(cyclo[CCHCHCHCH])(Cp)* + H*", "rev-vdW-DF2": [-1.28, 0.2, 11.4, 11.6, 11.7], "r²SCAN+rVV10": [-1.45, 0.09, 12.6, 12.6, 12.6], "optB88-vdW": [-1.04, 0.24, 11.0, 11.2, 11.4], "RPBE": [-0.05, 0.39, 9.4, 9.9, 10.3], "bonds_at_the_saddle": "C–H 1.55 Å", "log10_prefactor": 13.3}, {"step": "Co(cyclo[CCHCHCHCH])(Cp)* → Co(Cp)* + cyclo[CCHCHCHCH]*", "rev-vdW-DF2": [-0.3, 0.86, 4.2, 5.8, 6.9], "r²SCAN+rVV10": [-0.34, 0.98, 2.9, 4.7, 6.0], "optB88-vdW": [-0.43, 0.73, 5.5, 6.9, 7.9], "RPBE": [-0.71, 0.45, 8.4, 9.3, 9.9], "bonds_at_the_saddle": "Co–C 2.55 Å", "log10_prefactor": 13.3}, {"step": "Co(Cp)* → Co(cyclo[CCHCHCHCH])* + H*", "rev-vdW-DF2": [0.63, 0.87, 4.4, 5.8, 6.8], "r²SCAN+rVV10": [0.63, 0.87, 4.5, 5.9, 6.9], "optB88-vdW": [0.67, 0.96, 3.6, 5.1, 6.2], "RPBE": [0.76, 1.04, 2.7, 4.4, 5.6], "bonds_at_the_saddle": "C–H 1.75 Å", "log10_prefactor": 13.5}, {"step": "Co(cyclo[CCHCHCHCH])* → Co* + cyclo[CCHCHCHCH]*", "note": "Its lowest proposed path had no saddle. Any further barrier is the height of a pose on that path over the lowest one.", "rev-vdW-DF2": [1.32, 2.02, -6.6, -2.8, -0.1], "r²SCAN+rVV10": [1.53, 2.31, -9.6, -5.3, -2.3], "optB88-vdW": [1.29, 1.92, -5.5, -1.9, 0.6], "RPBE": [1.28, 1.76, -3.8, -0.5, 1.9], "log10_prefactor": 15.0}, {"step": "cyclo[CCHCHCHCH]* → cyclo[CCCHCHCH]* + H*", "times": "2", "rev-vdW-DF2": [0.58, 0.73, 7.0, 8.0, 8.8], "r²SCAN+rVV10": [0.56, 0.69, 7.5, 8.4, 9.1], "optB88-vdW": [0.7, 0.89, 5.3, 6.6, 7.6], "RPBE": [0.79, 3.9, 5.5, 6.6], "bonds_at_the_saddle": "C–H 1.80 Å", "log10_prefactor": 14.5}, {"step": "cyclo[CCCHCHCH]* → CHCHCCCH*", "times": "2", "rev-vdW-DF2": [0.08, 1.25, 0.6, 2.8, 4.4], "r²SCAN+rVV10": [0.0, 1.3, 0.1, 2.4, 4.0], "optB88-vdW": [0.1, 1.31, 0.0, 2.4, 4.0], "RPBE": [0.04, 1.34, -0.3, 2.1, 3.8], "bonds_at_the_saddle": "C–C 2.25 Å", "log10_prefactor": 13.9}, {"step": "CHCHCCCH* → CHCHC* + CHC*", "times": "2", "rev-vdW-DF2": [0.75, 1.19, 1.1, 3.3, 4.8], "r²SCAN+rVV10": [0.73, 1.21, 0.9, 3.1, 4.7], "optB88-vdW": [0.63, 1.11, 2.0, 4.0, 5.4], "RPBE": [0.61, 1.19, 1.1, 3.3, 4.8], "bonds_at_the_saddle": "C–C 2.17 Å", "log10_prefactor": 13.8}, {"step": "CHCHC* → CHC* + CH*", "rev-vdW-DF2": [0.82, 1.8, -5.2, -1.9, 0.4], "r²SCAN+rVV10": [0.73, 1.83, -5.5, -2.2, 0.2], "optB88-vdW": [0.71, 1.74, -4.5, -1.4, 0.9], "RPBE": [0.78, 1.8, -5.1, -1.9, 0.4], "bonds_at_the_saddle": "C–C 1.90 Å", "log10_prefactor": 13.9}, {"step": "CHCHC* + CH* → CHCHCHC*", "rev-vdW-DF2": [-0.61, 0.88, 3.7, 5.3, 6.5], "r²SCAN+rVV10": [-0.52, 1.01, 2.3, 4.2, 5.5], "optB88-vdW": [-0.63, 0.82, 4.3, 5.9, 6.9], "RPBE": [-0.5, 0.95, 2.9, 4.7, 6.0], "bonds_at_the_saddle": "C–C 2.04 Å", "log10_prefactor": 13.1}, {"step": "CHC* + H* → C2H2*", "times": "3", "rev-vdW-DF2": [-0.6, 0.18, 10.6, 10.9, 11.1], "r²SCAN+rVV10": [-0.57, 0.17, 10.8, 11.1, 11.3], "optB88-vdW": [-0.53, 0.3, 9.3, 9.9, 10.3], "RPBE": [-0.45, 0.52, 7.1, 8.0, 8.7], "bonds_at_the_saddle": "C–H 1.78 Å", "log10_prefactor": 12.5}, {"step": "C2H2* → C2H2(g)", "times": "3", "rev-vdW-DF2": [2.07, 2.07, -4.1, -0.4, 2.2], "r²SCAN+rVV10": [2.26, 2.26, -6.2, -2.1, 0.7], "optB88-vdW": [1.93, 1.93, -2.7, 0.8, 3.2], "RPBE": [1.34, 1.34, 3.7, 6.0, 7.7], "log10_prefactor": 17.8}, {"step": "2 H* → H2*", "times": "1/2", "rev-vdW-DF2": [-0.21, 0.22, 11.6, 12.0, 12.3], "r²SCAN+rVV10": [-0.26, 0.16, 12.2, 12.5, 12.7], "optB88-vdW": [-0.2, 0.26, 11.1, 11.6, 11.9], "RPBE": [-0.21, 0.26, 11.1, 11.6, 11.9], "bonds_at_the_saddle": "H–H 1.97 Å", "log10_prefactor": 13.9}, {"step": "H2* → H2(g)", "times": "1/2", "rev-vdW-DF2": [0.66, 0.66, 8.5, 9.6, 10.3], "r²SCAN+rVV10": [0.83, 0.83, 6.6, 8.0, 9.0], "optB88-vdW": [0.59, 0.59, 9.2, 10.2, 10.8], "RPBE": [0.44, 0.44, 10.8, 11.5, 11.9], "log10_prefactor": 15.3}, {"step": "Co* → Co(s)", "note": "r²SCAN+rVV10's energy is left out, since the adatom's borrowed change with spin wouldn't cancel against the solid's own. That functional's simulation still uses it.", "reaction_energy_eV": {"rev-vdW-DF2": -1.12, "optB88-vdW": -1.08, "RPBE": -0.96}}, {"step": "1/2 Co(s) + Si* → 1/2 CoSi2(s)", "times": "2", "reaction_energy_eV": {"rev-vdW-DF2": -0.59, "r²SCAN+rVV10": -0.55, "optB88-vdW": -0.58, "RPBE": -0.57}}]}, {"dose": "SiH3N(CH3)2", "sum": "2 SiH3N(CH3)2(g) + CHCHCHC* → 2 CH3NCH2(g) + 2 C2H2(g) + 7/2 H2(g) + 2 Si*", "steps": [{"step": "SiH3N(CH3)2(g) → SiH3N(CH3)2*", "times": "2", "rev-vdW-DF2": [-2.05, 0.0, 5.0, 4.9, 4.9], "r²SCAN+rVV10": [-2.34, 0.0, 5.0, 4.9, 4.9], "optB88-vdW": [-1.97, 0.0, 5.0, 4.9, 4.9], "RPBE": [-0.81, 0.0, 5.0, 4.9, 4.9]}, {"step": "SiH3N(CH3)2* → SiH2N(CH3)2* + H*, with no saddle by assumption", "times": "2", "note": "Many starts of SiH3N(CH3)2* fell apart as they relaxed on the learned potential PET-MAD, so the simulation lets it split and rejoin with no saddle, beside any path that has one. DFT didn't test that.", "reaction_energy_eV": {"rev-vdW-DF2": -0.26, "r²SCAN+rVV10": -0.38, "optB88-vdW": -0.12, "RPBE": -0.17}}, {"step": "SiH2N(CH3)2* → SiHN(CH3)2* + H*", "times": "2", "rev-vdW-DF2": [0.32, 0.41, 9.6, 10.3, 10.8], "r²SCAN+rVV10": [0.36, 0.51, 8.4, 9.3, 10.0], "optB88-vdW": [0.31, 0.39, 9.8, 10.4, 10.9], "RPBE": [0.28, 0.33, 10.4, 11.0, 11.4], "bonds_at_the_saddle": "Si–H 2.36 Å", "log10_prefactor": 13.9}, {"step": "SiHN(CH3)2* → SiN(CH3)2* + H*", "times": "2", "rev-vdW-DF2": [0.36, 0.36, 9.7, 10.4, 10.9], "r²SCAN+rVV10": [0.51, 0.51, 8.1, 9.1, 9.8], "optB88-vdW": [0.37, 0.38, 9.6, 10.4, 10.9], "RPBE": [0.31, 0.31, 10.2, 10.9, 11.3], "bonds_at_the_saddle": "Si–H 2.42 Å", "log10_prefactor": 13.6}, {"step": "SiN(CH3)2* → N(CH3)2* + Si*", "times": "2", "note": "Its lowest proposed path had no saddle. Any further barrier is the height of a pose on that path over the lowest one.", "rev-vdW-DF2": [-0.2, 0.32, 11.2, 11.8, 12.2], "r²SCAN+rVV10": [-0.23, 0.29, 11.5, 12.0, 12.4], "optB88-vdW": [-0.2, 0.29, 11.5, 12.0, 12.4], "RPBE": [-0.22, 0.28, 11.6, 12.1, 12.5], "log10_prefactor": 14.6}, {"step": "N(CH3)2* → CH3NCH2* + H*", "times": "2", "rev-vdW-DF2": [0.25, 0.79, 5.8, 7.0, 7.9], "r²SCAN+rVV10": [0.19, 0.74, 6.2, 7.4, 8.2], "optB88-vdW": [0.32, 0.9, 4.6, 6.1, 7.1], "RPBE": [0.37, 0.93, 4.3, 5.8, 6.9], "bonds_at_the_saddle": "C–H 1.67 Å", "log10_prefactor": 13.9}, {"step": "CH3NCH2* → CH3NCH2(g)", "times": "2", "rev-vdW-DF2": [1.88, 1.88, -1.0, 2.3, 4.6], "r²SCAN+rVV10": [2.12, 2.12, -3.5, 0.2, 2.8], "optB88-vdW": [1.84, 1.84, -0.6, 2.6, 4.9], "RPBE": [0.9, 0.9, 9.4, 10.9, 11.9], "log10_prefactor": 18.8}, {"step": "2 H* → H2*", "times": "7/2", "values": "as above"}, {"step": "H2* → H2(g)", "times": "7/2", "values": "as above"}, {"step": "(Cp)* → cyclo[CCHCHCHCH]* + H*", "rev-vdW-DF2": [0.32, 1.12, 2.5, 4.3, 5.6], "r²SCAN+rVV10": [0.24, 1.03, 3.4, 5.1, 6.2], "optB88-vdW": [0.4, 1.32, 0.3, 2.5, 4.0], "RPBE": [0.44, 1.47, -1.2, 1.2, 3.0], "bonds_at_the_saddle": "C–H 1.81 Å", "log10_prefactor": 14.1}, {"step": "cyclo[CCHCHCHCH]* → cyclo[CCCHCHCH]* + H*", "values": "as above"}, {"step": "cyclo[CCCHCHCH]* → CHCHCCCH*", "values": "as above"}, {"step": "CHCHCCCH* → CHCHC* + CHC*", "values": "as above"}, {"step": "CHCHC* → CHC* + CH*", "values": "as above"}, {"step": "CHCHCHC* + CH* → CHCHCHCCH*", "rev-vdW-DF2": [0.15, 1.43, -1.4, 1.3, 3.2], "r²SCAN+rVV10": [0.32, 1.68, -4.0, -0.9, 1.3], "optB88-vdW": [0.19, 1.47, -1.7, 1.0, 2.9], "RPBE": [0.05, 1.24, 0.7, 3.0, 4.6], "bonds_at_the_saddle": "C–C 2.10 Å", "log10_prefactor": 13.9}, {"step": "CHCHCHCCH* + H* → CHCHCHCHCH*", "rev-vdW-DF2": [-0.5, 0.33, 9.7, 10.4, 10.9], "r²SCAN+rVV10": [-0.44, 0.45, 8.4, 9.3, 10.0], "optB88-vdW": [-0.64, 0.27, 10.4, 10.9, 11.3], "RPBE": [-0.82, 0.14, 11.8, 12.1, 12.3], "bonds_at_the_saddle": "C–H 1.64 Å", "log10_prefactor": 13.3}, {"step": "CHCHCHCHCH* → (Cp)*", "rev-vdW-DF2": [-0.24, 0.84, 4.6, 6.1, 7.2], "r²SCAN+rVV10": [-0.14, 0.94, 3.5, 5.2, 6.4], "optB88-vdW": [-0.25, 0.84, 4.6, 6.1, 7.2], "RPBE": [-0.38, 0.77, 5.3, 6.7, 7.7], "bonds_at_the_saddle": "C–C 2.30 Å", "log10_prefactor": 13.5}, {"step": "CHC* + H* → C2H2*", "times": "2", "values": "as above"}, {"step": "C2H2* → C2H2(g)", "times": "2", "values": "as above"}]}]}, "competing_reactions": {"fastest_steps_of_each_reactant_and_ligand": {"CoCp2*": [{"step": "CoCp2* → Co(cyclo[CCHCHCHCH])(Cp)* + H*", "values": "as above"}, {"step": "CoCp2* → CoCp2(g)", "rev-vdW-DF2": [1.41, 1.41, 4.1, 6.5, 8.2], "r²SCAN+rVV10": [1.33, 1.33, 4.9, 7.2, 8.7], "optB88-vdW": [1.4, 1.4, 4.2, 6.5, 8.2], "RPBE": [0.28, 0.28, 13.0, 13.1, 13.1], "log10_prefactor": 18.9}, {"step": "CoCp2* → Co(Cp)* + (Cp)*", "note": "Its top isn't a converged saddle, but is held where a learned potential's was.", "rev-vdW-DF2": [-1.9, 1.27, 0.0, 2.3, 3.9], "r²SCAN+rVV10": [-2.03, 1.4, -1.3, 1.2, 3.0], "optB88-vdW": [-1.87, 1.21, 0.8, 2.9, 4.4], "RPBE": [-1.21, 1.55, -2.9, -0.1, 1.9], "log10_prefactor": 13.5}], "SiH3N(CH3)2*": [{"step": "SiH3N(CH3)2* → SiH2N(CH3)2* + H*", "rev-vdW-DF2": [-0.26, 0.07, 12.8, 12.9, 12.9], "r²SCAN+rVV10": [-0.38, 0.09, 12.6, 12.7, 12.8], "optB88-vdW": [-0.12, 0.09, 12.6, 12.7, 12.8], "RPBE": [-0.17, 0.08, 12.7, 12.8, 12.9], "bonds_at_the_saddle": "Si–H 2.26 Å", "log10_prefactor": 13.5}, {"step": "SiH3N(CH3)2* → N(CH3)2* + SiH3*", "rev-vdW-DF2": [-0.02, 2.3, 4.2, 5.5], "r²SCAN+rVV10": [-0.06, 1.12, 1.3, 3.3, 4.7], "optB88-vdW": [0.06, 1.03, 2.2, 4.1, 5.4], "RPBE": [-0.05, 1.05, 2.0, 3.9, 5.2], "bonds_at_the_saddle": "N–Si 2.64 Å", "log10_prefactor": 13.1}, {"step": "SiH3N(CH3)2* → SiH3N(CH3)2(g)", "rev-vdW-DF2": [2.05, 2.05, -2.8, 0.9, 3.4], "r²SCAN+rVV10": [2.34, 2.34, -5.9, -1.7, 1.3], "optB88-vdW": [1.97, 1.97, -1.9, 1.6, 4.0], "RPBE": [0.81, 0.81, 10.5, 11.8, 12.7], "log10_prefactor": 18.9}], "(Cp)*": [{"step": "(Cp)* → cyclo[CCHCHCHCH]* + H*", "values": "as above"}, {"step": "(Cp)* → CHCHCHCHCH*", "rev-vdW-DF2": [0.24, 1.07, 2.2, 4.1, 5.4], "r²SCAN+rVV10": [0.14, 1.08, 2.1, 4.0, 5.4], "optB88-vdW": [0.25, 1.09, 2.0, 3.9, 5.3], "RPBE": [0.38, 1.15, 1.4, 3.4, 4.8], "bonds_at_the_saddle": "C–C 2.30 Å", "log10_prefactor": 13.5}]}, "the_precursor_alone": {"about": "One dose and purge of the precursor on the clean face at 400 °C, in rev-vdW-DF2's simulation.", "gases_given_off_less_taken_up_per_nm2": {"H2(g)": 4.0, "CoCp2(g)": -1.8, "C2H2(g)": 1.1}, "left_on_each_nm2": {"CHCHC*": 2.5, "C2*": 1.8, "cyclo[CCCHCHCH]*": 0.45, "CHCHCCCH*": 0.39, "CHCHCHC*": 0.16}, "one_of_its_routes": "CoSi(s) + CoCp2(g) → Co2Si(s) + 2 cyclo[CCCHCHCH]* + 2 H2(g)", "steps": [{"step": "CoCp2(g) → CoCp2*", "values": "as above"}, {"step": "CoCp2* → Co(cyclo[CCHCHCHCH])(Cp)* + H*", "values": "as above"}, {"step": "Co(cyclo[CCHCHCHCH])(Cp)* → Co(Cp)* + cyclo[CCHCHCHCH]*", "values": "as above"}, {"step": "Co(Cp)* → Co(cyclo[CCHCHCHCH])* + H*", "values": "as above"}, {"step": "Co(cyclo[CCHCHCHCH])* → Co* + cyclo[CCHCHCHCH]*", "values": "as above"}, {"step": "cyclo[CCHCHCHCH]* → cyclo[CCCHCHCH]* + H*", "times": "2", "values": "as above"}, {"step": "2 H* → H2*", "times": "2", "values": "as above"}, {"step": "H2* → H2(g)", "times": "2", "values": "as above"}, {"step": "Co* → Co(s)", "values": "as above"}, {"step": "2 CoSi(s) → Co2Si(s) + Si*", "reaction_energy_eV": {"rev-vdW-DF2": 0.94, "r²SCAN+rVV10": 0.9, "optB88-vdW": 0.84, "RPBE": 0.96}}, {"step": "Co(s) + Si* → CoSi(s)", "reaction_energy_eV": {"rev-vdW-DF2": -1.09, "r²SCAN+rVV10": -0.94, "optB88-vdW": -1.0, "RPBE": -1.05}}]}, "by_thermodynamics": {"about": "Each reactant's most favourable overall reaction by itself or with the film, whatever its rate, among the calculated solids and this network's gases, by rev-vdW-DF2's free energy at 300 °C.", "CoCp2": {"reaction": "CoSi(s) + CoCp2(g) → Co2Si(s) + 15/2 C(s) + 5/2 CH4(g)", "electronic energy, and free energy at 200, 300 and 400 °C with each gas at 1 bar, in eV": {"rev-vdW-DF2": [-5.13, -5.8, -5.93, -6.04], "r²SCAN+rVV10": [-5.13, -5.8, -5.93, -6.04], "optB88-vdW": [-5.28, -5.94, -6.07, -6.19], "RPBE": [-4.04, -4.71, -4.84, -4.95]}, "agreement": "The functionals agree on the sign at 300 °C, where they differ by up to 1.23 eV, or 22% of its mean size."}, "SiH3N(CH3)2": {"reaction": "SiH3N(CH3)2(g) → 1/4 Si3N4(s) + 1/4 SiC(s) + H2(g) + 7/4 CH4(g)", "electronic energy, and free energy at 200, 300 and 400 °C with each gas at 1 bar, in eV": {"rev-vdW-DF2": [-2.97, -3.84, -4.0, -4.16], "r²SCAN+rVV10": [-3.24, -4.11, -4.27, -4.43], "optB88-vdW": [-3.0, -3.87, -4.04, -4.19], "RPBE": [-2.63, -3.5, -3.66, -3.82]}, "agreement": "The functionals agree on the sign at 300 °C, where they differ by up to 0.61 eV, or 15% of its mean size."}}, "decomposition_in_the_gas": {"method": "Single points in Gaussian bases in our DFT code, on PBE0-D3(BJ) structures, for the single steps that a search with the learned potential OrbMol-v2 found likeliest. Saddles have transition-state theory's rates, and bonds that break without one a ceiling, from rejoining at every collision. The rates are for 10 Pa of the vapour in 100 Pa of N2, and are forward ones alone, so less is lost where the products rejoin. Surfaces, chains and routes of several steps aren't counted, and can be far faster. Against 5 measured rates of silanes' and aluminium alkyls' eliminations at high pressure, the rates were off by a mean factor of 18.1 in ωB97M-V, 19.8 in PBE0-D3(BJ) and 86.0 in r²SCAN-D4. As free-energy barriers, in ωB97M-V, 8 differences between them of over 0.2 eV (0.68 on average) were 29% off, and 100% had the right sign. So ωB97M-V missed our pass mark (tenfold, with differences under 50% off and 85% right in sign). No transition metal's rate was checked, nor the slowing at low pressure. These rates aren't in the simulation.", "CoCp2": {"fastest_at_400_°C": "CoCp2 → CoCp + Cp", "doubts": ["Some of these results are doubtful; see the notes after them."], "log10 of a ceiling on the calculated channels' forward rate per second at 200, 300 and 400 °C": {"ωB97M-V": [-18.3, -11.6, -6.9], "PBE0-D3(BJ)": [-18.1, -11.4, -6.7], "r²SCAN-D4": [-22.8, -15.3, -10.0], "ωB97M(2)": [-30.3, -21.5, -15.3], "CCSD(T)": [-26.1, -18.1, -12.4]}, "notes_on_the_results": {"doubts": ["ωB97M-V's energy of CoCp2 → CoCp + Cp is 71 kJ/mol below CCSD(T)'s 435 (both electronic), so the main value is unsure.", "The energy of CoCp2 → CoCp + Cp by ωB97M(2) lies 68 kJ/mol outside the other functionals' 361 to 404 (all electronic). Either side may be wrong."]}}, "SiH3N(CH3)2": {"fastest_at_400_°C": "SiH3N(CH3)2 → SiHN(CH3)2 + H2", "log10 of the calculated channels' forward rate per second at 200, 300 and 400 °C": {"ωB97M-V": [-14.8, -9.8, -6.3], "PBE0-D3(BJ)": [-13.4, -8.7, -5.3], "r²SCAN-D4": [-12.9, -8.3, -4.9], "ωB97M(2)": [-15.8, -10.6, -7.0], "CCSD(T)": [-15.0, -10.0, -6.5]}}}}, "simulated_growth": {"about": "Simulated every 25 °C. Growth is the metal's atoms a nm² in the last cycle, and counts from 0.15. It's unlimited, as in chemical vapour deposition, if it's over 30 or if a dose of the precursor by itself still deposits over a quarter as much after 200 to 1,900 s of it, on the shared steps, which lack any traps or routes that this cycle's add. That deposit may then still be changing, by tenfold or more. What one reactant deposits otherwise is named at about that share, and etching is a net loss of the metal. Such rates assume an endless supply of gas. Self-limited growth needn't be saturated, since the cycle may clear the residues that stop a reactant by itself. A window is where growth is self-limited, the metal's share of the deposit is within 9 at.% of the film's, the precursor doesn't go on depositing with its residues, and no foreign solid is named. One is named only if it's favoured at the end of every dose (in unlimited growth, of the precursor's), among the elements and the incomplete set of compounds, nearly all binary, that were calculated. The face also has to hold over one atom a nm² of each of its foreign elements, even if only in whole ligands, so a solid may be favoured within a window too. Of several, the one that gains most for each of its atoms is named, though another may be more stable. All four functionals put every checked deposition from a halide, a carbonyl or RuO4 too far uphill, by about half of its enthalpy's mean size, so a lack of growth, or etching, may be false even where they agree.", "doubt": "Any metal from the precursor by itself grows at this compound face's rates, though it would soon cover the face, so such growth may be false. The precursor's carbon has no sink in the model's main runs, so any that stays shuts the face, and limits the growth by assumption. A lack of deposition by the precursor alone, or a window's upper end, is therefore no sign that it's stable. In the other limit, if its carbon can also become graphite with no barrier, which may be too easy, the precursor alone first goes on depositing at 400 °C in rev-vdW-DF2. Only bare C atoms and chains become graphite, so any other fragments can jam the face, and delay that by over 100 K.", "rev-vdW-DF2": {"outcomes": {"50 °C": "no growth of CoSi, with solid Si3N4 favoured", "75 to 400 °C": "no growth of CoSi, with solid C favoured", "425 to 650 °C": "self-limited growth, off the film's composition, with solid C favoured"}, "°C": [100, 150, 200, 250, 300, 350, 400], "Co in a cycle": [0, 0, 0, 0, 0, 0.0052, 0.071], "Si in a cycle": [0, 0, 0, 0, 0.0075, 0.01, 0.14], "Co from the precursor alone, with no sink for its carbon": [0, 0, 0, 0, 0.014, 0, 0], "Co from the precursor alone, if its residues can form solids, and its carbon graphite, with no barrier": [0, 0, 0, 0, 0.018, 0, 2.2], "still_changing_in_the_last_cycle": "300 °C", "C left in broken ligands by its first dose": [9.6, 10, 13, 17, 17, 16, 16], "at_400_°C_where_the_cycles_give_no_growth": {"left_on_each_nm2": {"Si*": 14, "C2*": 2.5, "CHCHCHC*": 1.9, "CHCHC*": 0.57}, "most_limiting_step": "C2H2* → C2H2(g), in the dose and purge of CoCp2. Its barrier on the bare face is 2.07 eV. Made ten times faster both ways, it raises the growth a few cycles later from 0.071 to 0.25, the most of 33 tried that pile up no residue. Over the last 20 of 200 more cycles the mean growth is 0.24 with that haste, and 0.071 without."}}, "r²SCAN+rVV10": {"outcomes": {"50 °C": "no growth of CoSi, with solid SiC favoured", "75 to 125 °C": "no growth of CoSi, with solid Si3N4 favoured", "150 to 175 °C": "no growth of CoSi, with solid SiC favoured", "200 °C": "no growth of CoSi, with solid C favoured", "225 to 375 °C": "no growth of CoSi, with solid SiC favoured", "400 °C": "no growth of CoSi, with solid C favoured", "425 to 450 °C": "no growth of CoSi, with solid SiC favoured", "475 to 650 °C": "no growth of CoSi, with solid C favoured"}, "°C": [100, 150, 200, 250, 300, 350, 400], "Co in a cycle": [0, 0, 0, 0, 0, 0, 0], "Si in a cycle": [0, 0, 0, 0, 0, 0.0086, 0], "Co from the precursor alone, with no sink for its carbon": [0, 0, 0, 0, 0, 0, 0.021], "Co from the precursor alone, if its residues can form solids, and its carbon graphite, with no barrier": [0, 0, 0, 0, 0, 0, 0.018], "still_changing_in_the_last_cycle": "375 °C", "C left in broken ligands by its first dose": [9.5, 9.5, 11, 15, 16, 16, 16], "at_400_°C_where_the_cycles_give_no_growth": {"left_on_each_nm2": {"Si*": 15, "CHCHCHC*": 2.7, "C2*": 1.6, "CHCHC*": 0.48}, "most_limiting_step": "C2H2* → C2H2(g), in the dose and purge of SiH3N(CH3)2. Its barrier on the bare face is 2.26 eV. Made ten times faster both ways, it raises the growth a few cycles later from 0.0024 to 0.0042, the most of 30 tried that pile up no residue. Over the last 20 of 200 more cycles the mean growth is 0.006 with that haste, and 0.0025 without."}}, "optB88-vdW": {"outcomes": {"50 °C": "no growth of CoSi, with solid SiC favoured", "75 °C": "no growth of CoSi, with solid C favoured", "100 °C": "no growth of CoSi, with solid Si3N4 favoured", "125 to 375 °C": "no growth of CoSi, with solid C favoured", "400 to 650 °C": "self-limited growth, off the film's composition, with solid C favoured"}, "°C": [100, 150, 200, 250, 300, 350, 400], "Co in a cycle": [0, 0, 0, 0.0053, 0, 0.008, 0.41], "Si in a cycle": [0, 0, 0, 0.011, 0, 0.016, 0.83], "Co from the precursor alone, with no sink for its carbon": [0, 0, 0, 0, 0.019, 0, 0.022], "Co from the precursor alone, if its residues can form solids, and its carbon graphite, with no barrier": [0, 0, 0, 0, 0.024, 0, 2.7], "still_changing_in_the_last_cycle": "275 °C", "C left in broken ligands by its first dose": [9.3, 8.7, 12, 16, 16, 16, 16], "at_375_°C_where_the_cycles_give_no_growth": {"left_on_each_nm2": {"Si*": 13, "CHCHCHC*": 3.1, "C2*": 0.58, "CHCHC*": 0.38}, "most_limiting_step": "CHCHC* → CHC* + CH*, in the dose and purge of SiH3N(CH3)2. Its barrier on the bare face is 1.74 eV. Made ten times faster both ways, it raises the growth a few cycles later from 0.087 to 0.21, the most of 21 tried that pile up no residue. Over the last 20 of 200 more cycles the mean growth is 0.22 with that haste, and 0.087 without."}}, "RPBE": {"outcomes": {"50 to 650 °C": "no growth of CoSi, with solid C favoured"}, "°C": [100, 150, 200, 250, 300, 350, 400], "Co in a cycle": [0, 0, 0, 0, 0.0078, 0.019, 0.013], "Si in a cycle": [0, 0, 0, 0, 0.016, 0.039, 0.026], "Co from the precursor alone, with no sink for its carbon": [0, 0, 0, 0.0069, 0.0078, 0.009, 0.0097], "Co from the precursor alone, if its residues can form solids, and its carbon graphite, with no barrier": [0, 0, 0, 0.015, 0.018, 0.053, 0.069], "C left in broken ligands by its first dose": [0.073, 0.12, 0.23, 0.34, 0.44, 0.49, 0.55], "at_400_°C_where_the_cycles_give_no_growth": {"left_on_each_nm2": {"Si*": 13, "C2*": 1.1}, "most_limiting_step": "CoCp2* → Co(cyclo[CCHCHCHCH])(Cp)* + H*, in the dose and purge of CoCp2. Its barrier on the bare face is 0.39 eV. Made ten times faster both ways, it raises the growth a few cycles later from 0.013 to 0.13, the most of 20 tried that pile up no residue. Over the last 20 of 200 more cycles the mean growth is 0.13 with that haste, and 0.013 without."}}, "rev-vdW-DF2, if every adsorbate crowds every other": {"50 to 175 °C": "no growth of CoSi", "200 to 425 °C": "no growth of CoSi, with solid C favoured", "450 to 650 °C": "no growth of CoSi; the precursor by itself deposits more if its residues can form Co3C (which is unstable to its elements at 300 °C, and so stands for an impure film)"}}, "one_simulated_cycle": {"about": "Cycle 100 of rev-vdW-DF2's simulation at 425 °C, on each nm². Only the largest amounts are given.", "doses": [{"dose": "CoCp2", "gases_given_off_less_taken_up": {"C2H2(g)": 0.5, "CoCp2(g)": -0.17, "H2(g)": 0.11}, "left_after_its_purge": {"Si*": 14, "C2*": 4.4, "CHCHCHC*": 0.97, "CHCHC*": 0.5}, "change_in_solids": {"CoSi2(s)": 0.17}}, {"dose": "SiH3N(CH3)2", "gases_given_off_less_taken_up": {"H2(g)": 0.93, "C2H2(g)": 0.47, "SiH3N(CH3)2(g)": -0.34, "HCN(g)": 0.24, "CH3NCH2(g)": 0.098}, "left_after_its_purge": {"Si*": 14, "C2*": 4.3, "CHCHCHC*": 0.91, "CHCHC*": 0.31, "cyclo[CCCHCHCH]*": 0.067, "CHCHCCCH*": 0.06}, "change_in_solids": {}}]}, "simulated_window_up_to_400_°C": {"rev-vdW-DF2": "none", "r²SCAN+rVV10": "none", "optB88-vdW": "none", "RPBE": "none", "agreement": "No functional has one.", "rev-vdW-DF2, if every adsorbate crowds every other": "none", "self-limited growth, without the window's other conditions": {"rev-vdW-DF2": "none", "r²SCAN+rVV10": "none", "optB88-vdW": "400 °C", "RPBE": "none"}}}